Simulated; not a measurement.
{"formula": "NiCo3F8", "space_group": "P1", "property": "Bader charges", "method": {"name": "r²SCAN+U (U = 2.4 eV on Ni and 2.3 eV on Co), with Bader's analysis of the density", "program": "our DFT code", "known_error": "In our tests on over 100 crystals, our DFT code's and VASP's mean charges of an element differed by 0.01 e in the median, and by about 0.3 e at most, in perchlorates, where our DFT code's match a calculation with all the electrons."}, "notes": ["A Bader charge is not an oxidation state: in a salt it's usually smaller, and in an alloy it also counts how the atoms share the space.", "Our own script averages the atoms' charges, and gives any maximum of the density on a bond between two like atoms of a non-metal or metalloid to those atoms.", "The remaining notes are on the crystal's structure and ground state.", "In our tests on five chlorides and bromides, the gap in r²SCAN with a U was up to 1.5 eV too narrow. We have tested no fluoride, whose gap may be several eV too narrow.", "r²SCAN+U can choose the wrong magnetic order, or give one to a crystal that really has none.", "With a U, an order of the d orbitals can distort a crystal far more than it really does."], "caution": "The crystal's structure or ground state is in some doubt; see the notes after the results.", "values": {"mean_charges_e": {"Ni": 1.51, "Co": 1.56, "F": -0.77}, "mean_basin_volumes_Å3": {"Ni": 9.1, "Co": 9.6, "F": 14.5}}, "structure": {"cell": {"a": 4.025, "b": 6.686, "c": 6.687, "alpha": 72.41, "beta": 89.86, "gamma": 72.83}, "sites": [["Ni", "1a", 0, 0, 0], ["Co", "1a", 0.5892, 0.8041, 0.3954], ["Co", "1a", 0.6883, 0.6162, 0.9946], ["Co", "1a", 0.8983, 0.1908, 0.4], ["F", "1a", 0.0602, 0.8771, 0.3334], ["F", "1a", 0.1554, 0.6859, 0.9923], ["F", "1a", 0.4315, 0.1265, 0.4021], ["F", "1a", 0.5308, 0.9387, 0.0479], ["F", "1a", 0.6702, 0.6783, 0.6936], ["F", "1a", 0.7383, 0.5279, 0.3181], ["F", "1a", 0.8569, 0.2787, 0.0727], ["F", "1a", 0.9381, 0.1282, 0.7022]], "relaxed_in": "r²SCAN+U (U = 2.4 eV on Ni and 2.3 eV on Co)", "starting_structure": "a calculated one from the Alexandria database"}, "ground_state": {"method": "r²SCAN+U", "program": "our DFT code", "energy_above_hull_meV_per_atom": 109, "magnetic_order": "antiferromagnetic"}, "notes_on_the_results": {"notes": ["The basins leave out 6% of the cell, where the density is under 0.001 electrons per bohr³.", "The remaining notes are on the crystal's structure and ground state.", "The crystal's structure is within 0.1 Å of space group Cm.", "The crystal's relaxation began in space group Cm with 12 atoms in the primitive cell, and didn't keep that symmetry."]}, "run_times": {"this_property": ["Our DFT code, r²SCAN+U single point with Bader charges (24 atoms, 144 k-points, spin-polarised): 1.8 min on 16 vCPUs (AMD EPYC)."]}}